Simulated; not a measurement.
{"material": "amorphous SiO₂/largely crystalline HfO₂ with an oxide layer of 50% Ge and 50% Mo", "family": "dipole layers between amorphous silica and largely crystalline hafnia", "design": {"dopant": "Mo", "codopant": "Ge", "share": 50}, "added_cations_1e14_per_cm2": {"Ge": 3.63, "Mo": 3.63}, "method": "Learned potentials made this structure. NEP89 quenched the two films, and PET-MAD relaxed them, and then, with every mass set to 25 u, melted the middle of the stack at 5000 K, held it at 3200 K for 4.5 ps, cooled it to 1400 K in 9 ps and then to 100 K, and relaxed it. r²SCAN at 500 eV (PAW, Γ point, dipole correction) then relaxed it for up to 12 steps, towards 0.12 eV/Å. Atoms tagged 0 stayed where the potentials put them, and those tagged 2 moved as one body. The undoped stacks' and crystalline oxides' values were calculated beforehand in the DFT code, with the same PAW files. A threshold shift is the vacuum step of a blank, which is the same stack with a layer of HfO₂, less this stack's.", "check_against_measurements": "This method missed its check: for six elements, differences between mean shifts were 0.32 V off, where 0.25 was allowed and predicting no change gives 0.44. That supports a large change's direction, and not its size. The other quantities are unchecked. No measured shift was compared for Ge. No measured shift was compared for Mo.", "limits": "There is no silicon channel, gate metal or fixed charge, and the layer was put at the interface by hand. The potentials have no explicit long-range electrostatics. PET-MAD's energies favour large dipoles more than r²SCAN's do, so it probably exaggerates differences between layers. The slab's free faces can set its gap. The melt's height is fixed by an assumed volume for each oxide, which the added thickness mostly repeats.", "note": "This is one small glass. Its step scatters from glass to glass by 0.6 to 1.2 V, depending on the layer, so only the mean of many is a prediction. A state's shares are as the DFT code divides it among the atoms, and another division would give other shares.", "zero_of_the_shifts": "The blank only adds HfO₂ to HfO₂, which should shift nothing, yet its vacuum step lies 0.26 ± 0.05 V from that of the stack with no layer, for an unknown cause. So the zero of these shifts is unsure by about that much, and those from the blank were mostly more negative than the measured ones.", "threshold_shift_of_all_cells_V": {"mean": -0.362, "standard_error": 0.067, "cells": 127, "mean_from_the_stack_with_no_layer": -0.097}, "r2SCAN": {"vacuum_step_hafnia_less_silica_eV": -0.802, "slab_gap_eV": 2.032, "highest_filled_state_shares": {"O": 0.95, "Si": 0.0, "Hf": 0.05, "Mo": 0.0, "Ge": 0.0}, "lowest_empty_state_shares": {"O": 0.4, "Si": 0.01, "Hf": 0.04, "Mo": 0.55, "Ge": 0.0}, "threshold_shift_V": -0.593, "largest_force_left_eV_per_angstrom": 0.105, "dopants": {"Ge": {"effective_coordination_number": 4.14, "oxygen_bond_angstrom": 1.761, "share_of_its_oxygens_on_Si": 0.2, "share_of_its_oxygens_on_Hf": 0.67}, "Mo": {"effective_coordination_number": 3.61, "oxygen_bond_angstrom": 1.756, "share_of_its_oxygens_on_Si": 0.2, "share_of_its_oxygens_on_Hf": 0.53}}, "Si_O_Si_bridges": 44, "oxygens_on_one_Si": 8, "O_O_bonds": 0}, "structure_from_the_learned_potentials": {"cell_angstrom": [10.5, 10.5, 30.0], "elements": "O O Si O Si O O O O O Si Si O O O O O O O Si O O Si O O O O O Si O O O O Si O Si O Si O O Si O O O Si O O O Si O Si Si Si Si Si O O O O O O O O O Si Si Si Si O Si O Si O O O Hf O O O O O O O Hf Hf O O O O O Hf Hf O O O O O O Hf Hf O O Hf O Hf O O Hf Hf O Hf Hf O O Hf O Hf O O Hf O O O O O O Hf O Hf O O Hf O O O Hf O Hf Hf O O Hf Hf O O O O O Mo O O O O Mo O Ge Mo O Ge O Mo O Ge O O O Ge O O O O O", "tags": "1110110010000111110001001100101010111010100110110100000000110000011111112122121211122221112122111121111112211221122212222121222211221112112221121111111111111111111111111111", "positions_angstrom": [[1.939, 3.448, 12.33], [10.292, 4.793, 9.676], [2.21, 0.507, 9.518], [2.556, 7.418, 8.774], [2.427, 3.172, 10.788], [7.146, 1.807, 13.402], [2.048, 0.667, 7.947], [3.734, 3.728, 6.013], [1.522, 9.6, 9.909], [0.396, 8.59, 7.729], [4.088, 7.032, 8.424], [5.14, 9.681, 6.894], [4.251, 5.845, 7.336], [4.002, 2.756, 10.962], [4.968, 0.315, 11.963], [7.761, 4.14, 12.448], [0.213, 7.369, 10.015], [0.567, 5.868, 12.102], [7.866, 5.01, 7.624], [4.957, 4.532, 6.698], [5.914, 10.472, 8.096], [8.22, 0.033, 9.356], [1.022, 4.642, 8.587], [4.654, 8.32, 7.634], [8.591, 2.014, 11.065], [6.374, 9.076, 10.347], [7.579, 8.41, 7.925], [7.849, 2.363, 8.364], [8.267, 2.617, 12.536], [9.134, 9.117, 5.852], [9.672, 2.612, 13.355], [1.551, 3.405, 7.675], [7.058, 4.371, 9.963], [1.189, 8.236, 9.077], [6.638, 9.212, 13.079], [10.168, 6.043, 10.753], [4.531, 8.198, 11.905], [7.139, 3.821, 8.444], [3.238, 6.038, 12.084], [9.204, 5.132, 5.481], [1.88, 6.266, 12.988], [6.347, 9.361, 5.819], [3.873, 10.435, 6.221], [2.226, 4.441, 9.767], [5.655, 9.351, 11.794], [7.524, 7.031, 5.738], [5.998, 5.953, 11.878], [1.637, 1.83, 10.271], [2.306, 0.413, 6.363], [3.808, 0.461, 9.741], [7.704, 5.474, 6.076], [7.001, 9.549, 8.919], [0.225, 5.644, 5.869], [2.143, 3.384, 6.133], [7.676, 8.526, 6.299], [5.615, 3.677, 7.914], [6.231, 4.824, 5.669], [2.024, 1.841, 5.63], [4.725, 6.577, 9.815], [4.307, 3.851, 13.79], [0.423, 7.21, 5.413], [0.58, 5.734, 7.463], [1.295, 9.807, 5.698], [1.266, 4.502, 5.304], [0.193, 8.676, 6.138], [4.6, 6.653, 11.438], [7.325, 5.203, 11.321], [7.767, 1.523, 9.767], [8.595, 6.206, 11.11], [9.785, 2.631, 14.954], [6.212, 1.651, 10.179], [4.748, 1.337, 10.723], [9.227, 6.84, 22.861], [3.509, 0.792, 20.97], [7.477, 9.593, 24.635], [5.73, 8.304, 24.255], [3.702, 8.282, 20.472], [2.231, 4.32, 22.671], [10.383, 2.941, 20.474], [3.981, 1.91, 24.694], [0.634, 5.519, 21.025], [2.973, 1.658, 14.347], [1.996, 5.354, 14.374], [9.233, 3.062, 24.259], [0.478, 0.476, 23.16], [5.735, 4.312, 22.674], [0.483, 1.91, 24.688], [2.487, 5.862, 18.495], [9.333, 6.526, 19.312], [4.96, 3.667, 18.426], [9.228, 8.305, 24.253], [9.741, 1.148, 19.55], [3.974, 9.595, 24.629], [7.478, 7.153, 24.682], [5.617, 10.458, 19.37], [6.347, 7.732, 15.458], [3.736, 3.327, 20.67], [4.024, 5.768, 21.088], [7.479, 5.721, 23.155], [4.203, 1.748, 19.257], [6.157, 3.03, 15.834], [5.962, 2.449, 20.273], [5.475, 4.547, 20.362], [9.615, 9.547, 19.317], [2.518, 5.816, 16.53], [3.976, 7.155, 24.681], [3.979, 4.35, 24.627], [1.947, 2.616, 20.966], [2.216, 9.732, 20.371], [0.474, 9.596, 24.626], [3.977, 5.724, 23.155], [5.955, 6.75, 17.1], [8.026, 1.519, 18.573], [7.483, 1.908, 24.696], [3.979, 0.476, 23.167], [0.48, 4.351, 24.622], [5.511, 8.354, 19.76], [5.733, 9.563, 22.676], [2.23, 6.843, 22.857], [5.733, 3.059, 24.262], [2.232, 1.591, 22.873], [5.79, 6.36, 19.184], [5.728, 6.837, 22.865], [7.995, 0.568, 21.022], [2.226, 9.566, 22.671], [9.231, 4.316, 22.672], [2.232, 3.062, 24.257], [5.732, 1.588, 22.88], [2.289, 6.545, 20.303], [4.077, 1.601, 17.138], [9.23, 1.591, 22.875], [7.48, 0.474, 23.168], [1.737, 7.814, 13.481], [0.809, 0.651, 20.949], [2.488, 7.757, 16.228], [2.228, 8.307, 24.25], [10.114, 8.441, 15.339], [3.471, 9.39, 16.729], [0.478, 5.726, 23.149], [7.483, 4.349, 24.63], [9.223, 9.566, 22.674], [1.854, 1.663, 16.996], [9.371, 4.69, 20.499], [0.479, 7.155, 24.677], [9.183, 4.129, 15.438], [4.611, 5.418, 16.445], [7.397, 8.304, 18.183], [8.726, 1.66, 15.668], [2.735, 3.313, 14.037], [1.767, 10.322, 15.989], [0.791, 2.601, 15.465], [0.184, 1.25, 17.89], [1.141, 8.119, 20.165], [8.581, 8.136, 19.47], [7.452, 5.054, 20.925], [5.982, 9.237, 14.705], [9.323, 5.056, 16.966], [4.276, 9.504, 14.94], [4.67, 3.391, 16.722], [6.57, 0.084, 15.676], [0.988, 9.122, 14.635], [9.252, 4.065, 18.414], [6.913, 1.083, 19.813], [2.239, 2.393, 18.954], [2.811, 10.341, 18.508], [7.385, 8.203, 20.78], [7.04, 1.656, 15.157], [2.907, 3.623, 16.211], [0.378, 5.83, 16.795], [4.814, 8.307, 17.802], [7.885, 6.034, 16.92], [0.42, 10.281, 13.556]]}, "structure_after_r2SCAN": {"cell_angstrom": [10.5, 10.5, 30.0], "elements": "O O Si O Si O O O O O Si Si O O O O O O O Si O O Si O O O O O Si O O O O Si O Si O Si O O Si O O O Si O O O Si O Si Si Si Si Si O O O O O O O O O Si Si Si Si O Si O Si O O O Hf O O O O O O O Hf Hf O O O O O Hf Hf O O O O O O Hf Hf O O Hf O Hf O O Hf Hf O Hf Hf O O Hf O Hf O O Hf O O O O O O Hf O Hf O O Hf O O O Hf O Hf Hf O O Hf Hf O O O O O Mo O O O O Mo O Ge Mo O Ge O Mo O Ge O O O Ge O O O O O", "tags": "1110110010000111110001001100101010111010100110110100000000110000011111112122121211122221112122111121111112211221122212222121222211221112112221121111111111111111111111111111", "positions_angstrom": [[2.109, 3.436, 12.275], [10.311, 4.763, 9.684], [2.244, 0.485, 9.513], [2.556, 7.418, 8.774], [2.52, 3.16, 10.72], [7.538, 1.591, 13.303], [2.048, 0.667, 7.947], [3.734, 3.728, 6.013], [1.523, 9.596, 9.911], [0.396, 8.59, 7.729], [4.088, 7.032, 8.424], [5.14, 9.681, 6.894], [4.251, 5.845, 7.336], [4.09, 2.714, 10.862], [5.05, 0.258, 11.958], [7.857, 4.028, 12.43], [0.243, 7.341, 10.024], [0.649, 5.79, 12.09], [7.866, 5.01, 7.624], [4.957, 4.532, 6.698], [5.914, 10.472, 8.096], [8.25, 0.003, 9.327], [1.022, 4.642, 8.587], [4.654, 8.32, 7.634], [8.771, 2.022, 10.934], [6.373, 9.029, 10.303], [7.579, 8.41, 7.925], [7.849, 2.363, 8.364], [8.514, 2.555, 12.436], [9.134, 9.117, 5.852], [9.975, 2.621, 13.147], [1.551, 3.405, 7.675], [7.098, 4.347, 9.966], [1.189, 8.236, 9.077], [6.947, 9.179, 12.892], [10.219, 6.01, 10.769], [4.686, 8.136, 11.997], [7.139, 3.821, 8.444], [3.322, 6.001, 11.982], [9.204, 5.132, 5.481], [1.998, 6.163, 12.928], [6.347, 9.361, 5.819], [3.873, 10.435, 6.221], [2.264, 4.447, 9.736], [5.77, 9.312, 11.79], [7.524, 7.031, 5.738], [6.07, 5.877, 11.872], [1.696, 1.826, 10.248], [2.306, 0.413, 6.363], [3.839, 0.396, 9.754], [7.704, 5.474, 6.076], [7.001, 9.549, 8.919], [0.225, 5.644, 5.869], [2.143, 3.384, 6.133], [7.676, 8.526, 6.299], [5.615, 3.677, 7.914], [6.231, 4.824, 5.669], [2.024, 1.841, 5.63], [4.786, 6.614, 9.799], [4.602, 3.873, 13.611], [0.423, 7.21, 5.413], [0.58, 5.734, 7.463], [1.295, 9.807, 5.698], [1.266, 4.502, 5.304], [0.193, 8.676, 6.138], [4.706, 6.627, 11.424], [7.401, 5.127, 11.342], [7.837, 1.5, 9.736], [8.656, 6.152, 11.159], [10.251, 2.577, 14.725], [6.302, 1.588, 10.219], [4.818, 1.269, 10.709], [9.755, 6.566, 22.576], [4.032, 0.54, 20.699], [8.005, 9.318, 24.35], [6.258, 8.029, 23.97], [4.221, 8.039, 20.215], [2.76, 4.046, 22.386], [10.897, 2.685, 20.209], [4.509, 1.636, 24.409], [1.16, 5.261, 20.734], [3.456, 1.54, 13.986], [2.234, 5.245, 14.279], [9.762, 2.787, 23.974], [1.007, 0.202, 22.876], [6.263, 4.037, 22.39], [1.011, 1.636, 24.403], [3.067, 5.679, 18.267], [9.826, 6.235, 18.948], [5.418, 3.484, 18.197], [9.756, 8.03, 23.968], [10.256, 0.909, 19.269], [4.503, 9.32, 24.344], [8.007, 6.878, 24.397], [6.126, 10.193, 19.115], [6.797, 7.535, 15.201], [4.283, 3.057, 20.453], [4.562, 5.519, 20.812], [8.007, 5.447, 22.87], [4.724, 1.517, 19.0], [6.626, 2.849, 15.653], [6.512, 2.201, 19.942], [6.001, 4.3, 20.089], [10.155, 9.315, 18.989], [2.971, 5.658, 16.308], [4.504, 6.88, 24.396], [4.507, 4.075, 24.342], [2.474, 2.387, 20.711], [2.734, 9.486, 20.116], [1.003, 9.321, 24.341], [4.506, 5.449, 22.87], [6.428, 6.53, 16.838], [8.546, 1.225, 18.272], [8.011, 1.634, 24.411], [4.508, 0.202, 22.882], [1.009, 4.077, 24.338], [6.039, 8.101, 19.533], [6.261, 9.288, 22.392], [2.758, 6.568, 22.572], [6.262, 2.784, 23.977], [2.76, 1.316, 22.588], [6.322, 6.142, 18.915], [6.257, 6.562, 22.58], [8.518, 0.32, 20.743], [2.755, 9.292, 22.386], [9.76, 4.041, 22.387], [2.76, 2.788, 23.972], [6.26, 1.313, 22.595], [2.817, 6.321, 20.068], [4.553, 1.438, 16.876], [9.758, 1.316, 22.59], [8.009, 0.199, 22.883], [1.844, 7.719, 13.408], [1.322, 0.395, 20.667], [2.991, 7.581, 15.986], [2.756, 8.032, 23.966], [10.529, 8.26, 15.614], [3.965, 9.19, 16.538], [1.006, 5.451, 22.864], [8.012, 4.074, 24.345], [9.751, 9.291, 22.39], [2.351, 1.508, 16.748], [9.897, 4.434, 20.227], [1.008, 6.88, 24.392], [9.803, 4.089, 15.275], [5.085, 5.19, 16.188], [7.942, 8.091, 17.878], [9.231, 1.636, 15.517], [3.086, 3.189, 13.869], [2.273, 10.167, 15.747], [1.283, 2.409, 15.144], [0.692, 1.078, 17.609], [1.648, 7.881, 19.903], [9.127, 7.899, 19.142], [7.978, 4.805, 20.646], [6.519, 9.112, 14.582], [9.825, 4.937, 16.854], [4.846, 9.489, 14.837], [5.126, 3.243, 16.49], [7.272, -0.15, 15.572], [1.208, 8.988, 14.644], [9.713, 3.784, 18.175], [7.438, 0.807, 19.52], [2.759, 2.195, 18.709], [3.311, 10.148, 18.263], [7.962, 7.969, 20.476], [7.55, 1.474, 15.059], [3.334, 3.451, 16.002], [0.911, 5.671, 16.753], [5.333, 8.101, 17.571], [8.328, 5.821, 16.676], [0.378, 10.101, 13.69]]}, "run_times": ["melt and quench of 2 cells with the learned potential PET-MAD, 64 runs (172 atoms): 2,213 to 8,244 s each on 4 vCPUs (AMD EPYC, Intel Xeon).", "r²SCAN relaxation, 128 runs (172 atoms): 115 to 1,035 s each on 16 vCPUs (AMD EPYC, Intel Xeon).", "HSE06 single point, 4 runs (172 atoms): 483 to 725 s each on 16 vCPUs (AMD EPYC, Intel Xeon)."]}